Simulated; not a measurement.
{"formula": "C12H16N2NiO8", "space_group": "P-1", "property": "orbital make-up of the electronic states", "method": {"name": "r²SCAN+rVV10, with Löwdin's projections of the states", "program": "our DFT code", "known_error": "In our tests on 61 crystals, our DFT code and VASP agreed within 0.05 eV on a centre and 1 point on a share nine times in ten, but another choice of orbitals often changes a share by 10 to 60% of itself, and typically moves a centre by 0.1 eV, or by 0.3 for an early metal's d and 0.7 for a metal's p."}, "notes": ["Our DFT code projects the states on free atoms' orbitals, made orthogonal by Löwdin's method, and our own script averages over energy, so counts and shares are approximate.", "A shell's centre is the mean energy of the middle 80% of its filled states, over all its element's atoms, and its marks are the means around their 10% and 90% points. Its count includes its share of the bonds, so a formally empty shell has one too.", "Energies are from the valence-band top, and states are counted down to −12 eV. A shell may have gaps between its marks, so its centre is a mean and needn't be a level. Weight in a distant band can pull a mark far out, and the centre too.", "The shares of the highest filled and the lowest empty state are means over any states that are degenerate with them. Those within 0.3 eV can differ, since a flatter band nearby can outweigh that state.", "The rest of the states lies in shells that aren't named, such as most elements' outer s, or in no orbital, as between the atoms. Most metals' empty p shells aren't projected on, so their neighbours' counts and shares take in part of that weight.", "The remaining notes are on the crystal's structure and ground state.", "Without a U, the gap in r²SCAN+rVV10 of a compound with moments on an open d shell can be several times too narrow.", "r²SCAN+rVV10 can choose the wrong magnetic order, or give one to a crystal that really has none."], "caution": "Some of these results are doubtful; see the notes after them.", "structure": {"cell": {"a": 6.178, "b": 6.685, "c": 9.242, "alpha": 96.62, "beta": 105.01, "gamma": 113.75}, "sites": [["N", "2i", 0.2344, 0.1418, 0.226], ["H", "2i", 0.0679, 0.9155, 0.7003], ["H", "2i", 0.0754, 0.6699, 0.8851], ["H", "2i", 0.1193, 0.3303, 0.8672], ["H", "2i", 0.1638, 0.6649, 0.552], ["H", "2i", 0.1855, 0.2002, 0.5805], ["H", "2i", 0.2763, 0.7824, 0.0518], ["H", "2i", 0.3453, 0.2727, 0.8835], ["H", "2i", 0.4417, 0.7848, 0.8269], ["Ni", "1a", 0, 0, 0], ["C", "2i", 0.1332, 0.1405, 0.3382], ["C", "2i", 0.2737, 0.2025, 0.4933], ["C", "2i", 0.3147, 0.6801, 0.2968], ["C", "2i", 0.3635, 0.7202, 0.5801], ["C", "2i", 0.4697, 0.7314, 0.464], ["C", "2i", 0.4831, 0.2153, 0.2668], ["O", "2i", 0.0789, 0.5871, 0.2616], ["O", "2i", 0.1877, 0.8172, 0.9587], ["O", "2i", 0.2249, 0.2762, 0.9333], ["O", "2i", 0.4331, 0.7401, 0.2048]], "relaxed_in": "r²SCAN+rVV10", "starting_structure": "a measured one from the Crystallography Open Database"}, "values": {"filled_shells": {"N 2p": {"electrons_per_atom": 3.6, "centre_eV": -5.16, "lower_mark_eV": -10.4, "upper_mark_eV": -2.1}, "H 1s": {"electrons_per_atom": 0.5, "centre_eV": -6.97, "lower_mark_eV": -9.9, "upper_mark_eV": -3.9}, "Ni 3d": {"electrons_per_atom": 8.2, "centre_eV": -1.4, "lower_mark_eV": -4.5, "upper_mark_eV": -0.4}, "C 2p": {"electrons_per_atom": 2.5, "centre_eV": -5.5, "lower_mark_eV": -9.7, "upper_mark_eV": -1.8}, "O 2p": {"electrons_per_atom": 4.9, "centre_eV": -4.26, "lower_mark_eV": -8.3, "upper_mark_eV": -1.4}}, "shares_within_0.3_eV_of_the_valence_band_top_percent": {"Ni 3d": 43, "N 2p": 24, "O 2p": 16, "C 2p": 5, "H 1s": 3, "the rest": 10}, "shares_within_0.3_eV_of_the_conduction_band_bottom_percent": {"C 2p": 62, "N 2p": 20, "O 2p": 12, "Ni 3d": 1, "H 1s": 1, "the rest": 4}, "shares_of_the_highest_filled_state_percent": {"Ni 3d": 41, "N 2p": 23, "O 2p": 18, "C 2p": 6, "H 1s": 2, "the rest": 10}, "shares_of_the_lowest_empty_state_percent": {"C 2p": 61, "N 2p": 20, "O 2p": 13, "H 1s": 1, "the rest": 4}, "other_spins_edge_below_the_valence_band_top_eV": 0.42, "other_spins_edge_above_the_conduction_band_bottom_eV": 0.02, "top_and_bottom_have_opposite_spins": false}, "ground_state": {"method": "r²SCAN+rVV10", "program": "our DFT code", "energy_above_hull_meV_per_atom": 135, "magnetic_order": "ferromagnetic", "kind_of_order_is_decided_in_this_method": false}, "notes_on_the_results": {"notes": ["What a shell has below the lowest energy that is counted, as in the 2s bands of N, O and F, is left out, so its count can be short. That limit may run through a band here, so the marks and centres of N 2p may depend on it.", "The remaining notes are on the crystal's structure and ground state.", "The magnetic order is undecided, since the lowest states are too close to rank with confidence.", "The gap depends on the order: in r²SCAN+rVV10 and on the same k-points, another state, with opposed spins and no net moment, has a gap that is 0.07 eV wider."]}, "run_times": {"this_property": ["Our DFT code, r²SCAN+rVV10 single point with density of states (39 atoms, 75 k-points, 770-point k-mesh for the density of states, spin-polarised): 4.4 min on 16 vCPUs (Intel Xeon)."]}}